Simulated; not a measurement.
{"fragment": "SiH3SiH2SiH2", "formula": "Si3H7", "face": "MnP-type RhSi(011)", "about": "Part of a network of reactions for the thermal atomic layer deposition of RhSi on itself. The slab was cut from the crystal at rev-vdW-DF2's lattice (a = 5.570, b = 3.107, c = 6.393 Å), and is 7.0 Å thick, with its lowest 50% of atoms held and Si outermost. In rev-vdW-DF2 it had the lowest surface energy of 38 endings of 9 low-index faces that aren't polar, each in its smallest cell, at chemical potentials midway between those of the film's equilibria with its two neighbouring solids. In rev-vdW-DF2's tests of this slab with Cl, CO and an adatom, a finer k-mesh than the energies' moved an energy of adsorption by up to 0.02 eV (1.2%), and more held layers by 0.05 eV (3.8%), where the percentages are of those energies' mean size. The film is taken to be this form of the crystal, though it may grow in another, or be amorphous.", "method": "Plane-wave PAW DFT. rev-vdW-DF2 made the structures and vibrations, from starts that learned potentials proposed, and r²SCAN+rVV10, optB88-vdW and RPBE are single points on those structures. optB88-vdW is close kin to rev-vdW-DF2, so their agreement shows little, and RPBE has no dispersion, so it binds large fragments too weakly. A star marks what is adsorbed. Each fragment is alone in its cell on a clean face, where a film that grows is crowded and rough. Energies are electronic, with no zero-point energy unless they say so. The slab is Rh48Si48, with its lowest 48 atoms held, in a cell of 1.58 nm² by 25 Å, with a dipole correction. Its k-mesh is 2×2 shifted for structures and 2×2 shifted for energies, which are extrapolated from a Gaussian smearing of 0.2 eV. Each energy had a search for lower electronic states. rev-vdW-DF2's also tested for a magnet, and the other methods have spin only where it found one. Free molecules and solids were relaxed in rev-vdW-DF2 too, in cells and meshes of their own, and each method has one cutoff for them and the slab. Atoms count as bonded within 1.22 times the sum of their covalent radii plus 0.1 Å, and hollows of different stacking aren't told apart. Wavenumbers are with the slab held still, so by the reduced mass the stretch of a bond to one of its atoms is too low, by up to about half where that atom is much the lighter.", "search": "The learned potential PET-MAD relaxed 112 starts, which were made by docking it at random sites. It then tried 64 changes to the lowest. Another learned potential relaxed 144 more starts. DFT relaxed 4 of the proposed structures.", "known_errors": ["Against 9 binding energies of H, O and small molecules on Ru, Rh and Ir, derived from measurements, the mean absolute error was 0.33 eV (29% of the mean size) in rev-vdW-DF2, 0.49 (43%) in r²SCAN+rVV10, 0.33 (29%) in optB88-vdW and 0.29 (25%) in RPBE. In rev-vdW-DF2, all of them were too strong. RPBE's error is mostly that of NH₃ and two alkanes, which it binds too weakly or not at all. In rev-vdW-DF2, 7 differences between them of over 0.2 eV (0.61 on average) were 25% off, and 100% had the right sign. So rev-vdW-DF2 missed our pass mark (0.2 eV and 25%, with differences under 50% off and 85% right in sign). Trends between faces are barely tested. No measured case had a halogen, a precursor or a large ligand, or was on Mo or a compound.", "A random 75 early fragments were searched again, about three times as hard and from another seed. In rev-vdW-DF2 that found a state over 0.1 eV lower (3% of a mean formation energy) in 6 of them, by at most 0.8 eV. The larger ones among them had had about 50 to 65 starts on PET-MAD, where later ones have 112."], "first_starts_that_became_something_else_on_PET-MAD": {"SiH3SiHSiH2* + H*": 11, "SiH3SiH2SiH* + H*": 5, "SiH2SiH2SiH2* + H*": 2, "SiH3SiH2* + SiH2*": 1}, "formation_energy_eV": {"reaction": "3 SiH4(g) → SiH3SiH2SiH2* + 2.5 H2(g)", "rev-vdW-DF2": -1.84, "r²SCAN+rVV10": -2.03, "optB88-vdW": -1.54, "RPBE": -0.47, "range": "1.56 eV, 106% of their mean size (0.49 eV without RPBE)", "signs": "agree"}, "in_rev-vdW-DF2": {"bonded": "Si to 2 Rh (×2); Si to 1 Rh and 1 Si; H to 1 Si; H to 1 Rh", "bonds_to_the_slab_Å": {"Si1–Rh(s)": [2.33, 2.4], "Si4–Rh(s)": [2.44], "Si4–Si(s)": [2.51], "H6–Si(s)": [1.7], "Si7–Rh(s)": [2.49, 2.99], "H9–Rh(s)": [1.67]}, "own_bonds_Å": {"Si1–H2": 1.5, "Si1–H3": 1.52, "Si1–Si4": 2.65, "Si4–H5": 1.51, "Si4–H6": 1.68, "Si4–Si7": 2.38, "Si7–H8": 1.51, "Si7–H9": 1.8, "Si7–H10": 1.51}, "bader_charge_e": 0.36, "bader_charges_e": {"Si1": 1.73, "Si4": 1.08, "Si7": 1.71}, "work_function_eV": {"clean": 4.84, "with_it": 4.76}, "d_band_centre_of_the_bonded_atoms_when_clean_eV": -2.07, "largest_move_of_a_slab_atom_Å": 0.37, "wavenumbers_cm-1": "89 120 148 196 212 239 267 318 331 392 424 455 513 560 563 623 639 652 691 862 884 921 1198 1395 1667 1988 2024 2031 2046 2112", "poses_and_their_eV_above_it_on_the_structures_mesh": [["Si to 2 Rh (×2); Si to 1 Rh and 1 Si; H to 1 Si; H to 1 Rh", 0.0], ["Si to 2 Rh; Si to 1 Rh and 1 Si; H to 1 Si", 0.11], ["Si to 2 Rh and 1 Si; Si to 1 Rh and 1 Si; H to 1 Si; H to 1 Rh", 0.18]], "structure_Å": "Si1 0.00 0.00 1.36; H2 0.48 1.18 2.15; H3 -0.11 -1.12 2.39; Si4 -2.52 -0.69 1.85; H5 -2.33 0.02 3.18; H6 -4.12 -0.21 1.81; Si7 -2.49 -3.07 1.87; H8 -1.65 -3.34 3.10; H9 -2.04 -4.69 1.23; H10 -3.88 -3.52 2.26; Rh(s) 0.85 -0.62 -0.71; Rh(s) -1.76 0.36 -0.23; Si(s) -4.16 0.14 0.15; Rh(s) -3.46 -2.06 -0.77; Rh(s) -1.45 -4.01 -0.18"}, "run_times": ["a search for a fragment's poses with the learned potential PET-MAD (106 atoms): 856 s on 16 vCPUs (AMD EPYC).", "relaxations with a learned potential, and not DFT (106 atoms): 31 s on one shared H100.", "rev-vdW-DF2 relaxation of a slab, 5 runs (96 to 106 atoms): 34 to 144 s each on 16 vCPUs (AMD EPYC).", "rev-vdW-DF2 single point on a slab, with a search for lower electronic states, 3 runs (96 to 106 atoms): 30 to 261 s each on 16 vCPUs (AMD EPYC).", "r²SCAN+rVV10 single point on a slab, with a search for lower electronic states, 2 runs (96 to 106 atoms): 138 s each on 16 vCPUs (AMD EPYC).", "optB88-vdW single point on a slab, with a search for lower electronic states, 2 runs (96 to 106 atoms): 26 to 31 s each on 16 vCPUs (AMD EPYC).", "RPBE single point on a slab, with a search for lower electronic states, 2 runs (96 to 106 atoms): 19 to 40 s each on 16 vCPUs (AMD EPYC).", "rev-vdW-DF2 force constants of an adsorbate by finite differences in the DFT code, 2 runs (106 atoms): 506 to 695 s each on 16 vCPUs (AMD EPYC)."]}